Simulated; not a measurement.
{"formula": "Tl2PbNpF8", "space_group": "I-4m2", "property": "effective masses", "method": {"name": "r²SCAN without spin–orbit coupling or phonons, as the bare bands' conductivity masses, averaged over each edge's carriers at 300 K", "program": "The DFT code and BoltzTraP2 26.3.1"}, "notes": ["A carrier's mass is the harmonic mean over directions.", "The distance to the next band is the least at one k-point, among the states within 0.1 eV of the edge.", "A density-of-states mass is that of one band with both spins which would hold as many carriers.", "The moments are held in their order, which a real crystal may have lost at 300 K. Another order, even of nearly the same energy, can halve or double a heavy mass.", "Values are capped at 50 mₑ. A heavier mass is only rough, and the interpolation's noise can make it far too light.", "In reality an actinide's 5f bands are much changed by spin–orbit coupling and by correlation, which are left out, so the figures for any edge that is made of them are only a rough guide.", "The remaining notes are on the crystal's structure and ground state.", "A partly filled 5f shell has several states in r²SCAN, and a calculation can end in one that is up to 0.1 eV per atom above the lowest, with another gap and another ranking of the magnetic orders.", "The ground state's moments on neptunium are the spins alone, without the orbital moments that spin–orbit coupling brings. The real moments on neptunium, and their order, may be quite different, or they may vanish.", "r²SCAN puts the filled 5f levels of neptunium too high and the empty ones too low, so the real gap may be much wider than r²SCAN's, as it was by 1.5 to 2 eV in our tests of three dioxides.", "With spin–orbit coupling a gap in r²SCAN is usually too narrow, so it needn't be nearer the real one than the gap without.", "r²SCAN can choose the wrong magnetic order, or give one to a crystal that really has none."], "caution": "Some of these results are doubtful; see the notes after them.", "values": {"electron_mass_mₑ": "over 50", "electron_masses_by_direction_mₑ": {"in the ab plane": "over 50", "along c": "over 50"}, "electron_density_of_states_mass_mₑ": 31, "effective_density_of_conduction_states_at_300_K_per_cm3": 4.4e+21, "conduction_bottom_at": "Γ", "distance_to_the_next_conduction_band_of_its_spin_eV": 0.0, "distance_to_the_conduction_bottom_of_the_other_spin_eV": 0.97, "hole_mass_mₑ": 5.2, "hole_masses_by_direction_mₑ": {"in the ab plane": 6.5, "along c": 3.7}, "hole_density_of_states_mass_mₑ": 3.0, "effective_density_of_valence_states_at_300_K_per_cm3": 1.3e+20, "valence_top_at": "Γ", "distance_to_the_next_valence_band_of_its_spin_eV": 0.05, "distance_to_the_valence_top_of_the_other_spin_eV": 0.8}, "structure": {"cell": {"a": 6.164, "c": 11.377}, "sites": [["Tl", "2a", 0, 0, 0], ["Tl", "2c", 0, 0.5, 0.25], ["Pb", "2b", 0, 0, 0.5], ["Np", "2d", 0, 0.5, 0.75], ["F", "16j", 0.2032, 0.2748, 0.6337]], "relaxed_in": "r²SCAN", "starting_structure": "a calculated one from the Alexandria database"}, "ground_state": {"method": "r²SCAN", "program": "dft", "energy_above_hull_meV_per_atom": 20, "magnetic_order": "ferromagnetic", "kind_of_order_is_decided_in_this_method": false}, "notes_on_the_results": {"notes": ["Electrons, whose edge lies at Γ: 140 mₑ in the ab plane and 120 along c, with a harmonic mean of 130. Their density-of-states mass, that of one band with both spins which would hold as many carriers as all their valleys do, is 31.3 mₑ. At the edge's own wavevector, the next band of its spin lies 0.03 eV higher. Among the states within 0.1 eV of the edge, that vertical distance falls to zero. The other spin's edge lies about 0.97 eV higher.", "The gap of these bands, 1.58 eV, is well under HSE06's, 3.46, so their edges may be other states than the real ones, or have other shapes.", "The remaining notes are on the crystal's structure and ground state.", "The magnetic order is undecided, since the lowest states are too close to rank with confidence.", "The gap depends on the order: in r²SCAN and on the same k-points, another state, with opposed spins and no net moment, has a gap that is 0.11 eV wider."], "on_the_method": {"known_error": "We have no test on magnets or on bands as narrow as its electrons' and holes', whose masses depend strongly on the functional, and whose real carriers often hop as small polarons."}}, "run_times": {"this_property": ["r²SCAN single point with band energies, 4 runs (12 atoms, 200 k-points, spin-polarised): from 21 s (bands at 125 k-points) to 81 s (bands at 320 k-points) on 16 vCPUs, summing to 3.2 min.", "r²SCAN single point with band energies (12 atoms, 200 k-points, bands at 16 k-points, spin-polarised): 70 s on 4 vCPUs (Intel Xeon).", "BoltzTraP2, band interpolation and Boltzmann transport (12 atoms, 6 bands, 143 irreducible k-points): 8 s on 4 vCPUs (Intel Xeon).", "Together these used 56 vCPU-minutes."]}}